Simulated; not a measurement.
{"formula": "Y2Ru2O7", "space_group": "Fd-3m", "property": "barrier to an ion's migration", "of": {"ion": "O", "charge": -2, "mechanism": "vacancy", "path": "the easiest"}, "method": {"name": "r²SCAN in a supercell, on paths from nudged elastic bands in the learned potential PET-OMat", "program": "The DFT code, with UPET 0.3.1 and ASE 3.30 for the paths", "known_error": "For doubly charged ions in magnets we have compared only two barriers with measurements, and r²SCAN+U was within the measured range for Co in CoO, and 0.4 eV above it for Ni in NiO, where half of that came from a saddle that ended in a higher electronic state."}, "notes": ["The barrier is the least energy, above the lowest form of one isolated vacancy, at which the hops that were found join into an endless path. The energy to make the vacancy, its binding to other defects, and zero-point motion are left out.", "The potential's own figures and the size corrections come from structures that the learned potential PET-OMat relaxed and DFT didn't. The potential was trained on PBE, and has no notion of charge.", "Each energy has its own size correction, for the strain between the defect and its periodic copies, which the potential finds in a cell of 176 atoms. By a sum over point charges, the charge's interaction with its copies makes the barrier too high by about 0.4 eV divided by the static permittivity, which wasn't calculated.", "PET-OMat takes no spins as input, and learned mostly from parallel ones.", "An element's sites are numbered in the order in which the structure lists them.", "The search follows a limited number of forms and hops, and can miss a lower path.", "Fixed settings of the search for hops, unless a run says otherwise: BFGS relaxes the defect's forms to 0.015 eV/Å or for 150 steps, whichever comes first. Each hop is first relaxed halfway along, in up to 5 of the roomiest ways past the atoms in between. Only hops that may bear on a barrier, and a few more, get a band, by one of those ways. Another way gets one only if its middle lies below that band's top, so a lower way can be missed. A band starts with 5 to 9 images between its ends, and has springs of 1 eV/Å² and the improved tangent. FIRE moves it to 0.3 eV/Å or for 25 steps, and then, with its top image climbing and looser limits for the others, to 0.04 eV/Å or for 80 steps. A band that passes a resting place is split there. A top image that hasn't settled is then moved on its own, by BFGS. A hop is given up if its ends relax to other places, if over 0.12 eV/Å is left on its top image, or if an atom jumps over 2.2 Å between images. In a larger cell BFGS relaxes each form and saddle to 0.01 eV/Å or for 110 steps, with a saddle kept from moving along its band. Any band still running 120 minutes into the search is stopped, and so is any relaxation at 180 minutes.", "Fixed settings of DFT's correction of a hop: it takes up to 10 quasi-Newton steps, which start from the potential's force constants and move no atom over 0.2 Å. They end once the next is predicted to change the energy by under 0.02 eV, or 0.06 after the last that is allowed, and that change is added. A saddle whose first forces reach 0.15 eV/Å (rms) is also tested by a step off it, if any step is left.", "The remaining notes are on the crystal's structure and ground state.", "r²SCAN can choose the wrong magnetic order, or give one to a crystal that really has none."], "caution": "The crystal's structure or ground state is in some doubt; see the notes after the results.", "values": {"barrier_eV": 0.79, "path_crosses_the_crystal": "in all three directions", "hops_calculated_in_DFT": [{"between": "O2 and O2", "length_Å": 2.6, "saddle_above_the_lowest_form_eV": 0.79}], "neighbours_of_the_moving_ion": {"at_the_limiting_saddle": "1 Ru at 1.80 Å and 1 Y at 2.18 Å", "nearest_other_atom_there": "O at 2.66 Å", "nearest_Ru_there_had_they_not_moved": "1.70 Å", "nearest_Ru_when_it_is_on_its_lattice_site": "2 at 2.00 Å"}, "size_correction_in_the_barrier_eV": -0.04, "by_the_learned_potential_alone": {"barrier_eV": 0.82, "energies_along_the_limiting_hop_without_size_correction_eV": [0.01, 0.23, 0.67, 0.85, 0.73, 0.31, 0.02], "limiting_hop_bows_by_Å": 0.1}}, "structure": {"origin_choice": 2, "cell": {"a": 10.148}, "sites": [["Y", "16c", 0, 0, 0], ["Ru", "16d", 0.5, 0.5, 0.5], ["O", "8a", 0.125, 0.125, 0.125], ["O", "48f", 0.4138, 0.125, 0.125]], "relaxed_in": "r²SCAN", "starting_structure": "a calculated one from the Materials Project"}, "ground_state": {"method": "r²SCAN", "program": "dft", "energy_above_hull_meV_per_atom": 0, "magnetic_order": "antiferromagnetic", "kind_of_order_is_decided_in_this_method": false}, "notes_on_the_results": {"notes": ["The supercell has 88 atoms and repeats every 10.1 Å, with the crystal's lattice held. The vacancy is made by removing O²⁻, against a uniform background charge, so no polaron goes with it. The crystal's gap is too narrow to tell whether the vacancy keeps that charge, or passes some of it to the bands.", "As the potential relaxes it, without DFT, the vacancy is lowest at O2. It is 1.83 eV higher at O1.", "The supercell's net moment is 0.1 μB with the vacancy at rest, and 0.1 at the saddle. Each was started from one pattern of spins, and other states of the spins or orbitals, which weren't searched, could shift the barrier.", "On the potential's vacancy and saddle, r²SCAN found forces of 0.29 eV/Å (rms). Relaxing them in r²SCAN moved atoms by up to 0.07 Å. That took 2 steps for the vacancy and 2 steps for the saddle.", "Of 4 candidate hops, the potential has a finished band for 2. With no correction for the cell's size, it has the limiting hop's top at 0.85 eV. The lowest hop that this calculation left to the potential is one from O2 to O2, of 3.03 Å along ⟨110⟩, with its top at 0.71 eV. Those with no finished band include one from O2 to O1, of 2.93 Å along ⟨100⟩, whose roughly relaxed middle lies at 2.56 eV.", "In the supercell the potential has 0.85 eV for the saddle that limits its own easiest path, and on the same structures, with no atom moved, a second potential, MACE-MPA-0, has 0.99 eV.", "The remaining notes are on the crystal's structure and ground state.", "The magnetic order is undecided, since the states that were compared may fill their orbitals differently.", "In its magnetic order, a distortion shifts atoms by up to 0.01 Å, which is averaged out in the structure that is given.", "Without a U, the gap in r²SCAN of a compound with moments on an open d shell can be several times too narrow.", "The ground state leaves out spin–orbit coupling, which is strong on Ru, and can change or remove the moments, and with them the order and any gap."]}, "run_times": {"this_property": ["The learned potential PET-OMat, relaxations and nudged elastic bands for a vacancy's hops, then single points of the smaller cell in MACE-MPA-0 (87 atoms, at least 2 paths, minima and saddles relaxed again with 175 atoms): 3.1 min on 16 vCPUs (AMD EPYC).", "The learned potential PET-OMat, finite-difference Hessian to precondition DFT's steps, 2 runs (87 atoms): 55 to 56 s each on 4 vCPUs (Intel Xeon).", "r²SCAN single point, 7 runs (87 atoms, 4 k-points, spin-polarised, charged cell): 34 to 76 s each on 16 vCPUs, summing to 5.0 min.", "Together these used 2.3 vCPU-hours."]}}